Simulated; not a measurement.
{"formula": "LaVO4", "space_group": "I4_1/amd", "property": "point defect", "of": {"defect": "Mo on V's site"}, "method": {"name": "r²SCAN supercell at one k-point, searched from several starting structures in PBEsol, relaxed in VASP, given its energies by single points in our DFT code, corrected for its size, and set against HSE06's band edges", "program": "VASP 6.6.1 for the supercells' structures, with our DFT code for their energies, our DFT code for the band edges and the permittivity, and pydefect 0.10.1 for the correction", "known_error": "Twenty donors' levels were 0.15 eV from measured ones on average, but the seven deeper than 0.1 eV were 0.4 off and the worst 1.4; formation energies were 0.5 eV off for Schottky and Frenkel pairs, nearly all in halides, and a like calculation of neutral oxygen vacancies was 0.8 eV off. All those tests but the oxygen vacancies' had VASP's energies for the supercells, and not our DFT code's. The cells weren't relaxed again in our DFT code, which would usually change the energies only slightly. A capture's relaxation and emission peak are more sensitive to that."}, "notes": ["Charges from +1 to −1 were calculated, in a supercell of 48 atoms whose images lie 9.9 Å apart. There, at one mean-value k-point, away from Γ, VASP relaxed seven defect structures with PBEsol, and then, with r²SCAN, the best at each charge that the defect held. A relaxation stops, often at its first step in the second functional, once it is predicted to gain under 4 meV more in the first or 8 meV in the second, and that gain is counted. One that runs out of steps may have up to 50 meV left. The size correction (after Kumagai and Oba) uses a static permittivity of 10.5 to 14.9 by axis.", "Where Mo has a partly filled d or f shell, its levels are less sure, since r²SCAN misplaces such a shell.", "Only the nearest neighbours are listed, so longer bonds may be left out. In such a compound of V, HSE06's gap may be too wide as well as too narrow, and the levels' depths err with it. The edges' error also passes into the formation energies of charged states, and of those with a shallow or localised carrier.", "The remaining notes are on the crystal's structure and ground state.", "In our tests on thirteen oxides of pentavalent V, the gap in r²SCAN was from 13% narrower than the measured one to 30% wider, and more often wider."], "values": {"host_band_gap_eV": 4.58, "stable_charges": [1, 0], "further_charges_may_be_stable": true, "transition_levels": [{"charges": "+1/0", "above_valence_band_eV": 3.58, "below_conduction_band_eV": 1.01, "kind": "electron localised at the defect"}], "formation_energy_with_fermi_level_at_valence_band_top_eV": {"+1": -3.47, "0": 0.1}, "formation_energy_with_fermi_level_in_mid_gap_eV": -1.18, "growth_for_these_energies": {"favours_the_defect": "most", "chemical_potentials_from_elements_at_0_K_eV": {"Mo": -0.59, "V": -2.84}, "in_equilibrium_with": ["solid MoO₂ from the Materials Project", "solid La₂MoO₆ from the Materials Project"]}, "unpaired_electrons": {"+1": 0, "0": 1}, "capture_of_a_carrier": {"charge_before": 0, "captures": "hole", "zero_phonon_line_eV": 3.58, "relaxation_energy_eV": 1.13, "mean_phonon_energy_meV": 85, "huang_rhys_factor": 13.4, "classical_barrier_to_nonradiative_capture_eV": 1.32, "emission_peak_if_radiative_eV": 2.45, "emission_width_at_300_K_eV": 0.76}}, "structure": {"origin_choice": 2, "cell": {"a": 7.468, "c": 6.543}, "sites": [["La", "4a", 0, 0.75, 0.125], ["V", "4b", 0, 0.25, 0.375], ["O", "16h", 0, 0.0731, 0.2088]], "relaxed_in": "r²SCAN", "starting_structure": "a calculated one from the Materials Project"}, "ground_state": {"method": "r²SCAN", "program": "our DFT code", "energy_above_hull_meV_per_atom": 0, "magnetic_order": "none"}, "notes_on_the_results": {"notes": ["Aligned by the mean electrostatic potential, HSE06's valence-band top lies 0.67 eV below r²SCAN's, and its conduction-band bottom 0.49 eV above r²SCAN's, whose gap is 3.42 eV with the supercell's settings. Unless it is said below, a deep level stays put while those edges move, so its depth changes by that edge's shift.", "The formation energies and levels are from single points in our DFT code with r²SCAN, at the same k-point, on the structures that VASP relaxed: the perfect cell's and the defect's at a charge of +1, and also as the trapped electron distorts it. The elements' energies are our DFT code's too, as the chemical potentials are. The structures, the spins, the orbitals that decide which states count and the relaxation that follows a capture are VASP's. So are r²SCAN's own gap and band edges above, and the energy by which the perfect crystal traps a carrier, which therefore compares only roughly with the energies here.", "At the level (+1/0) the electron is localised on a single Mo (one with 4 O neighbours). Its energy is taken from the orbital that it fills, in the distorted cell with that orbital empty, since r²SCAN would spread it out, and moves with the conduction-band bottom from r²SCAN to HSE06. It isn't known whether the defect can turn negative, since no starting structure put a second electron into the first one's distortion.", "At a charge of +1, it has 4 O at 1.76 Å, where V had 4 O at 1.71 Å. At a charge of 0 the defect has the localised electron. 68% of its orbital is on one Mo, with 26% in all on four O nearby. The Mo's 4 bonds to O, of 1.76 Å, lengthen by 0.06 Å.", "At a charge of 0 the defect can capture a hole from the valence-band top, which frees 3.58 eV. The atoms then move, by 1.8 amu^½ Å in mass-weighted distance, and give 1.13 eV to phonons, so the emission peaks at 2.45 eV. Of that relaxation, 0.50 eV is the correction for the cell's size, mostly for the ions' polarisation beyond it. The motion and its forces are only those within the cell. By the forces that set off that motion, the phonons' mean energy is 85 meV, and so the Huang–Rhys factor is 13. That makes the band 0.73 eV wide at half its height in the cold, and 0.76 eV at 300 K. The two states' parabolas cross 1.3 eV up, which is the classical barrier to capture without light. Any error in HSE06's gap passes into these energies. Stiff modes rule the phonons' mean energy, so the Huang–Rhys factor is a lower bound. The hole is taken from its band's edge, though by this method it first traps itself in this crystal, by 0.40 eV, which would lower the zero-phonon line by as much. In our tests in GaN, this method's emission peaks were 0.15 to 0.9 eV too low.", "By this method an electron also traps itself in the perfect crystal, by 0.42 eV, so no more than the rest of its depth binds it to the defect.", "O₂ is taken as no richer than at 1000 K and 1 bar, and all else is at 0 K. With the Fermi level less than 3.47 eV above the valence-band top its energy is below zero, so it would form until it had pushed the Fermi level back."]}, "run_times": {"this_property": ["Our DFT code, r²SCAN single point, 4 runs: from 4 s (12 atoms, 45 k-points) to 87 s (48 atoms, 1 k-point, charged cell) on 4 vCPUs, summing to 3.0 min.", "Our DFT code, HSE06 single point with band energies (12 atoms, 3×3×3 k-mesh, bands at 1 k-point): 13 s on 16 vCPUs (AMD EPYC).", "Our DFT code, r²SCAN single point with band energies, 2 runs (12 atoms, 5×5×5 k-mesh): 5 s (bands at 4 k-points) and 13 s (bands at 14 k-points) on 4 vCPUs.", "Our DFT code, r²SCAN DFPT Γ-point phonons, permittivity and Born charges with their ground state (12 atoms, 45 k-points, 45-point k-mesh for the density and further k-points of its own for the field's response): 10 s on 16 vCPUs (AMD EPYC).", "pydefect, finite-size charge corrections, 11 runs: 2 to 4 s each on 4 vCPUs (AMD EPYC), summing to 25 s.", "Its runs, timed or not, include those on the perfect crystal, and any on an element, but not those behind its hull of competing phases."]}}